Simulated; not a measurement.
{"formula": "SrPb(CN2)Cl2", "space_group": "Cm", "property": "effective masses", "method": {"name": "r²SCAN without spin–orbit coupling or phonons, as the bare bands' conductivity masses, averaged over each edge's carriers at 300 K", "program": "The DFT code and BoltzTraP2 26.3.1", "known_error": "Without spin–orbit coupling, masses in compounds of Tl, Pb, Bi, Po or At can be far off, and in our tests on two lead chalcogenides were about four times the measured ones or more."}, "notes": ["A carrier's mass is the harmonic mean over directions.", "The distance to the next band is the least at one k-point, among the states within 0.1 eV of the edge.", "Spin–orbit coupling on its heavy atoms can change the masses markedly.", "Coordinates of k are in the reciprocal axes of the conventional cell.", "The remaining notes are on the crystal's structure and ground state.", "Without spin–orbit coupling, the gap in r²SCAN of a halide of Tl or Pb is typically about 10% too narrow.", "With spin–orbit coupling a gap in r²SCAN is usually too narrow, so it needn't be nearer the real one than the gap without."], "structure": {"cell": {"a": 9.674, "b": 4.21, "c": 7.416, "beta": 97.99}, "sites": [["Sr", "2a", 0, 0, 0], ["Pb", "2a", 0.3693, 0, 0.5478], ["C", "2a", 0.6815, 0, 0.7618], ["N", "2a", 0.5648, 0, 0.8093], ["N", "2a", 0.7994, 0, 0.7177], ["Cl", "2a", 0.0527, 0, 0.4095], ["Cl", "2a", 0.3093, 0, 0.0992]], "relaxed_in": "r²SCAN", "starting_structure": "a calculated one from the Open Quantum Materials Database"}, "values": {"electron_mass_mₑ": 0.97, "electron_masses_by_direction_mₑ": {"along b": 0.5, "at 11° from the normal to the ab plane": 1.2, "at 11° from a": 3.8}, "electron_density_of_states_mass_mₑ": 1.3, "effective_density_of_conduction_states_at_300_K_per_cm3": 3.9e+19, "conduction_bottom_at": "zone-boundary point k = (1, 0, −0.5)", "distance_to_the_next_conduction_band_eV": 0.85, "hole_mass_mₑ": 1.3, "hole_masses_by_direction_mₑ": {"at 3° from a": 0.51, "at 3° from the normal to the ab plane": 4.4, "along b": 6.4}, "hole_density_of_states_mass_mₑ": 2.6, "effective_density_of_valence_states_at_300_K_per_cm3": 1.1e+20, "valence_top_at": "zone-boundary point k = (1, 0, −0.5)", "distance_to_the_next_valence_band_eV": 0.65}, "ground_state": {"method": "r²SCAN", "program": "dft", "energy_above_hull_meV_per_atom": 6, "magnetic_order": "none"}, "run_times": {"this_property": ["r²SCAN single point with band energies (7 atoms, 72 k-points, bands at 105 k-points): 21 s on 4 vCPUs (Intel Xeon).", "r²SCAN single point with band energies, 4 runs (7 atoms, 72 k-points): from 11 s (bands at 279 k-points) to 17 s (bands at 320 k-points) on 16 vCPUs (Intel Xeon), summing to 51 s.", "BoltzTraP2, band interpolation and Boltzmann transport (7 atoms, 2 bands, 610 irreducible k-points): 7 s on 4 vCPUs (Intel Xeon).", "Together these used 15 vCPU-minutes."]}}